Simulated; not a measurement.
{"formula": "TbFeO3", "space_group": "Pnma", "property": "the electronic and static permittivities, Born charges and optical vibrations at Γ", "method": {"name": "the dielectric response, starting from the crystal as relaxed in PBE+D3", "program": "our DFT code", "run_in": "PBE+D3", "as_run": ["Our DFT code calculated the response to a field and the vibrations at Γ by perturbation theory in PBE+D3, for the relaxed crystal, in its magnetic order."], "by_quantity": ["birefringence: PBE+D3, of the electrons alone, at long wavelengths; in size", "refractive index: PBE+D3, of the electrons alone, at long wavelengths"], "in_general": "Perturbation theory gives the electronic permittivity and, except in most magnets, the Born charges. Where it can't take the ground state's functional, another stands in. Harmonic vibrations give the ions' part. Against measurements, r²SCAN's electronic permittivity was typically 5% off (HSE06's 2%), at worst 31% high or 66% low, and the top frequency 3%. Across 120 crystals, r²SCAN's static permittivity was typically 4% off below 20, and 21% above. Our DFT code gives the electrons' response and force constants. A repeat uses VASP. Our own scripts take slopes where runs give only forces or Berry phases, impose symmetry and sum rules, find the modes, and apply Gonze and Lee's formulas.", "caveats": ["In our tests r²SCAN's ε∞ was 7% above measurement in GaAs, but 29% in Cu₂O, whose band edge has d states.", "Our PAW files hold the 4f electrons of Tb in the core, as those of a trivalent ion, so its 4f moments and levels are left out unless a method treats that shell by name."]}, "notes": ["Our DFT code calculated the response to a field and the vibrations at Γ by perturbation theory in PBE+D3, for the relaxed crystal, in its magnetic order."], "caution": "Some of these results are doubtful; see the notes after them.", "values": {"electronic_permittivity": 12.07, "static_permittivity": 49.7, "refractive_index": 3.474, "birefringence": 0.224, "lowest_optical_vibration_at_Γ_in_cm⁻¹": 73, "highest_vibration_at_Γ_without_the_longitudinal_shift_in_cm⁻¹": 559, "highest_vibration_at_Γ_with_the_longitudinal_shift_in_cm⁻¹": 559}, "structure": {"cell": {"a": 5.646, "b": 7.597, "c": 5.272}, "sites": [["Tb", "4c", 0.0724, 0.25, 0.4798], ["Fe", "4a", 0, 0, 0], ["O", "4c", 0.4631, 0.25, 0.6099], ["O", "8d", 0.1945, 0.5561, 0.6929]], "relaxed_in": "PBE+D3", "starting_structure": "a measured one from the Crystallography Open Database"}, "notes_on_the_results": {"notes": ["Electronic permittivity ε∞, with the ions held: 12.63 along a, 12.50 along b and 11.09 along c, with a mean of 12.07. Well below the gap and above the vibrations, the mean gives a refractive index of 3.474, and the birefringence is 0.224. In PBE+D3, whose gaps are usually too narrow, the least direct gap is only 0.53 eV, so the index and the figures that follow from it may be too large. In our tests r²SCAN's ε∞ was 7% above measurement in GaAs, but 29% in Cu₂O, whose band edge has d states.", "Born charges in e, as means over directions: Tb +3.92 (principal values +3.67, +3.75 and +4.34), Fe +5.09, O1 −3.02 (principal values −3.96, −2.96 and −2.15), O2 −3.00 (principal values −4.02, −2.57 and −2.40).", "Static permittivity, with the ions free and the cell held: 53.3 along a, 49.9 along b and 45.9 along c, with a mean of 49.7. Of the 37.6 that the ions add to the mean, 7.53 comes from the vibration at 196 cm⁻¹ (kinetic energy 52% Fe and 43% O), 6.03 from that at 214 cm⁻¹ (66% O, 19% Fe and 15% Tb) and 5.89 from that at 154 cm⁻¹ (65% O, 19% Fe and 16% Tb). The lowest vibration that adds 0.1 or more is at 94 cm⁻¹ (73% Tb and 24% Fe), and adds 0.33. The polar vibrations' mean frequency, weighted by what each adds and taken over inverse squares, is 199 cm⁻¹.", "Optical vibrations at Γ, without the longitudinal shift, run from 73 to 559 cm⁻¹, and number 57. The lowest one's kinetic energy is 79% Tb, 11% O and 11% Fe, and the highest one's 100% O. With the field that a long polar wave brings, the polar vibrations reach 554 cm⁻¹ at most, so the highest frequency is still the 559 of one that isn't polar."], "on_the_method": {"caveats": ["In PBE+D3, whose gaps are usually too narrow, the least direct gap is only 0.53 eV, so the index and the figures that follow from it may be too large."]}}, "run_times": {"this_calculation": ["Our DFT code, PBE+D3 DFPT Γ-point phonons, permittivity and Born charges with their ground state (20 atoms, 180 k-points, 1,152-point k-mesh for the field's response in a reduced basis, spin-polarised): 16 min on 32 vCPUs (Intel Xeon)."]}}